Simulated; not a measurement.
{"series": "the O vacancy in a stack of SiO₂ on relaxed Si₀.₂₅Ge₀.₇₅(001), by its depth at interface 2, relaxed Si₀.₂₅Ge₀.₇₅(001) under SiO₂", "what_changes": "its depth, and with it the local bonds and strain, and the potential of any built-in field, which in a glass is an accident of this small cell", "about": "These values are gathered from the members' own records, and the series may have further members that aren't given here. A pair of members is compared in the methods that have both. The methods disagree on it if two put it in opposite orders, each by more than any stated margin, and it's otherwise too close to tell if one is within that margin. Signs are counted likewise. A percentage is null where the mean size is within the margin. Agreement between methods doesn't show that they're right.", "quantities": [{"quantity": "the formation energy of charge 0, in eV, with atoms exchanged with their elements", "methods_and_checks": ["Plane-wave PAW DFT, with waves that fade out about a cutoff of 510 eV and end at 561, the one k-point (¼, ¼, ¼) and 0.01 eV of Gaussian smearing. The meta-GGA r²SCAN and the screened hybrid HSE06 each relaxed all the atoms, at a fixed lattice. Each cell is a periodic stack of 200 to 350 atoms or so, and a charge's images are corrected for in a model of layered dielectrics. Each charge has the lowest form that a search found near that site with the charge kept at the defect. Where a level lies outside the stack's gap, one of its charges is only metastable, and may lie several eV over a form that gives its carrier to the bands. A layer's band edges are calculated apart, in the same functional on a k-mesh, and lined up by the potential at its inner atoms. They are the bulk material's, and lack a thin layer's confinement, though a monolayer's are those of the lone sheet. A crystal's have r²SCAN's shift from spin–orbit coupling, which nothing else has, and a glass's lie in the tails of its bands. Against 10 measured levels of dangling bonds at Si and SiC under SiO₂, HSE06 was 0.58 eV off on average (28% of the gap). That failed our check, as it did no better between like cases than predicting no change. On Si its +1/0 levels were on average 0.31 eV too low (28%), and its 0/−1 levels 0.13 eV too high (12%). On SiC those of a C adatom over a second-layer C, which may not be the measured centre, were 2.01 eV too high (62%). Against 46 measured levels of main-group defects in bulk crystals, placed in the middle of such stacks' channels, HSE06 gave a value for 43, and was 0.13 eV off on average (7% of the gap). That missed our marks, but beat predicting no change between like cases. Against 24 measured levels of transition metals placed likewise, HSE06 was 0.18 eV off on average (13% of the gap). That passed our check. Against 9 measured levels in insulators, which are less surely assigned, HSE06 gave a value for 7, and was 0.54 eV off on average (8% of the insulator's calculated gap), mostly too low. That missed our marks, but beat predicting no change between like cases. Against 36 measured valence offsets at insulators, HSE06 was 0.73 eV off on average (36% of their size), mostly too low. That missed our marks, but beat predicting no change between like cases. HSE06's isotropic hyperfine couplings were a median of 22% from 9 measured ones. That missed our marks, but beat predicting no change between like cases. On SiO₂ on relaxed Si₀.₂₅Ge₀.₇₅(001): The alloy's order has two planes of pure Ge and two of half Ge in turn, which a trend with depth will follow."], "members": [{"member": "5.6 Å into the amorphous SiO₂ from interface 2, relaxed Si₀.₂₅Ge₀.₇₅(001) under SiO₂ (at O176, which was bonded to two Si)", "HSE06": 5.53, "HISS": 5.99, "r²SCAN": 5.71}, {"member": "4.4 Å into the amorphous SiO₂ from interface 2, relaxed Si₀.₂₅Ge₀.₇₅(001) under SiO₂ (at O173, which was bonded to two Si)", "HSE06": 5.21, "HISS": 5.63, "r²SCAN": 5.41}, {"member": "2.9 Å into the amorphous SiO₂ from interface 2, relaxed Si₀.₂₅Ge₀.₇₅(001) under SiO₂ (at O164, which was bonded to two Si)", "HSE06": 4.98, "HISS": 5.42, "r²SCAN": 5.17}, {"member": "1.6 Å into the amorphous SiO₂ from interface 2, relaxed Si₀.₂₅Ge₀.₇₅(001) under SiO₂ (at O172, which was bonded to two Si)", "HSE06": 5.16, "HISS": 5.57, "r²SCAN": 5.34}, {"member": "0.5 Å into the amorphous SiO₂ from interface 2, relaxed Si₀.₂₅Ge₀.₇₅(001) under SiO₂ (at O208, which was bonded to two Si)", "HSE06": 4.91, "HISS": 5.35, "r²SCAN": 5.06}, {"member": "0.4 Å into the Si₀.₂₅Ge₀.₇₅ from interface 2, relaxed Si₀.₂₅Ge₀.₇₅(001) under SiO₂ (at O144, which was bonded to two Si)", "HSE06": 4.47, "HISS": 4.85, "r²SCAN": 4.67}], "agreement": {"margin": 0.05, "all methods": {"on_each_member's_sign": {"agree": 6, "disagree": 0}, "on_each_pair's_order": {"agree": 14, "disagree": 0, "too_close_to_tell": 1}}, "HISS against HSE06": {"on_each_member's_sign": {"agree": 6, "disagree": 0}, "on_each_pair's_order": {"agree": 14, "disagree": 0, "too_close_to_tell": 1}, "mean_difference": 0.425, "mean_absolute_difference_as_percent_of_the_mean_size": 8.4, "mean_absolute_difference_in_changes_between_members_as_percent_of_their_mean_size": 8.0}, "r²SCAN against HSE06": {"on_each_member's_sign": {"agree": 6, "disagree": 0}, "on_each_pair's_order": {"agree": 14, "disagree": 0, "too_close_to_tell": 1}, "mean_difference": 0.183, "mean_absolute_difference_as_percent_of_the_mean_size": 3.6, "mean_absolute_difference_in_changes_between_members_as_percent_of_their_mean_size": 5.0}}}, {"quantity": "the level +2/+1, in eV over the valence edge of Si₀.₂₅Ge₀.₇₅", "methods_and_checks": ["Plane-wave PAW DFT, with waves that fade out about a cutoff of 510 eV and end at 561, the one k-point (¼, ¼, ¼) and 0.01 eV of Gaussian smearing. The meta-GGA r²SCAN and the screened hybrid HSE06 each relaxed all the atoms, at a fixed lattice. Each cell is a periodic stack of 200 to 350 atoms or so, and a charge's images are corrected for in a model of layered dielectrics. Each charge has the lowest form that a search found near that site with the charge kept at the defect. Where a level lies outside the stack's gap, one of its charges is only metastable, and may lie several eV over a form that gives its carrier to the bands. A layer's band edges are calculated apart, in the same functional on a k-mesh, and lined up by the potential at its inner atoms. They are the bulk material's, and lack a thin layer's confinement, though a monolayer's are those of the lone sheet. A crystal's have r²SCAN's shift from spin–orbit coupling, which nothing else has, and a glass's lie in the tails of its bands. Against 10 measured levels of dangling bonds at Si and SiC under SiO₂, HSE06 was 0.58 eV off on average (28% of the gap). That failed our check, as it did no better between like cases than predicting no change. On Si its +1/0 levels were on average 0.31 eV too low (28%), and its 0/−1 levels 0.13 eV too high (12%). On SiC those of a C adatom over a second-layer C, which may not be the measured centre, were 2.01 eV too high (62%). Against 46 measured levels of main-group defects in bulk crystals, placed in the middle of such stacks' channels, HSE06 gave a value for 43, and was 0.13 eV off on average (7% of the gap). That missed our marks, but beat predicting no change between like cases. Against 24 measured levels of transition metals placed likewise, HSE06 was 0.18 eV off on average (13% of the gap). That passed our check. Against 9 measured levels in insulators, which are less surely assigned, HSE06 gave a value for 7, and was 0.54 eV off on average (8% of the insulator's calculated gap), mostly too low. That missed our marks, but beat predicting no change between like cases. Against 36 measured valence offsets at insulators, HSE06 was 0.73 eV off on average (36% of their size), mostly too low. That missed our marks, but beat predicting no change between like cases. HSE06's isotropic hyperfine couplings were a median of 22% from 9 measured ones. That missed our marks, but beat predicting no change between like cases. On SiO₂ on relaxed Si₀.₂₅Ge₀.₇₅(001): The alloy's order has two planes of pure Ge and two of half Ge in turn, which a trend with depth will follow."], "members": [{"member": "2.9 Å into the amorphous SiO₂ from interface 2, relaxed Si₀.₂₅Ge₀.₇₅(001) under SiO₂ (at O164, which was bonded to two Si)", "note": "In HSE06 these two charges are never the lowest together."}, {"member": "1.6 Å into the amorphous SiO₂ from interface 2, relaxed Si₀.₂₅Ge₀.₇₅(001) under SiO₂ (at O172, which was bonded to two Si)", "note": "In HSE06 these two charges are never the lowest together.", "HSE06": -0.11, "HISS": -0.03, "TASK": -0.38, "r²SCAN": -0.35}]}, {"quantity": "the level +2/0, in eV over the valence edge of Si₀.₂₅Ge₀.₇₅", "methods_and_checks": ["Plane-wave PAW DFT, with waves that fade out about a cutoff of 510 eV and end at 561, the one k-point (¼, ¼, ¼) and 0.01 eV of Gaussian smearing. The meta-GGA r²SCAN and the screened hybrid HSE06 each relaxed all the atoms, at a fixed lattice. Each cell is a periodic stack of 200 to 350 atoms or so, and a charge's images are corrected for in a model of layered dielectrics. Each charge has the lowest form that a search found near that site with the charge kept at the defect. Where a level lies outside the stack's gap, one of its charges is only metastable, and may lie several eV over a form that gives its carrier to the bands. A layer's band edges are calculated apart, in the same functional on a k-mesh, and lined up by the potential at its inner atoms. They are the bulk material's, and lack a thin layer's confinement, though a monolayer's are those of the lone sheet. A crystal's have r²SCAN's shift from spin–orbit coupling, which nothing else has, and a glass's lie in the tails of its bands. Against 10 measured levels of dangling bonds at Si and SiC under SiO₂, HSE06 was 0.58 eV off on average (28% of the gap). That failed our check, as it did no better between like cases than predicting no change. On Si its +1/0 levels were on average 0.31 eV too low (28%), and its 0/−1 levels 0.13 eV too high (12%). On SiC those of a C adatom over a second-layer C, which may not be the measured centre, were 2.01 eV too high (62%). Against 46 measured levels of main-group defects in bulk crystals, placed in the middle of such stacks' channels, HSE06 gave a value for 43, and was 0.13 eV off on average (7% of the gap). That missed our marks, but beat predicting no change between like cases. Against 24 measured levels of transition metals placed likewise, HSE06 was 0.18 eV off on average (13% of the gap). That passed our check. Against 9 measured levels in insulators, which are less surely assigned, HSE06 gave a value for 7, and was 0.54 eV off on average (8% of the insulator's calculated gap), mostly too low. That missed our marks, but beat predicting no change between like cases. Against 36 measured valence offsets at insulators, HSE06 was 0.73 eV off on average (36% of their size), mostly too low. That missed our marks, but beat predicting no change between like cases. HSE06's isotropic hyperfine couplings were a median of 22% from 9 measured ones. That missed our marks, but beat predicting no change between like cases. On SiO₂ on relaxed Si₀.₂₅Ge₀.₇₅(001): The alloy's order has two planes of pure Ge and two of half Ge in turn, which a trend with depth will follow."], "members": [{"member": "2.9 Å into the amorphous SiO₂ from interface 2, relaxed Si₀.₂₅Ge₀.₇₅(001) under SiO₂ (at O164, which was bonded to two Si)", "HSE06": -1.68, "HISS": -1.64, "TASK": -1.99, "r²SCAN": -1.9}, {"member": "1.6 Å into the amorphous SiO₂ from interface 2, relaxed Si₀.₂₅Ge₀.₇₅(001) under SiO₂ (at O172, which was bonded to two Si)", "HSE06": -1.28, "HISS": -1.23, "TASK": -1.61, "r²SCAN": -1.48}], "agreement": {"margin": 0.05, "HISS against HSE06": {"on_each_member's_sign": {"agree": 2, "disagree": 0}, "on_each_pair's_order": {"agree": 1, "disagree": 0}, "mean_difference": 0.045, "mean_absolute_difference_as_percent_of_the_mean_size": 3.0, "mean_absolute_difference_in_changes_between_members_as_percent_of_their_mean_size": 2.5}, "TASK against HSE06": {"on_each_member's_sign": {"agree": 2, "disagree": 0}, "on_each_pair's_order": {"agree": 1, "disagree": 0}, "mean_difference": -0.32, "mean_absolute_difference_as_percent_of_the_mean_size": 21.6, "mean_absolute_difference_in_changes_between_members_as_percent_of_their_mean_size": 5.0}, "r²SCAN against HSE06": {"on_each_member's_sign": {"agree": 2, "disagree": 0}, "on_each_pair's_order": {"agree": 1, "disagree": 0}, "mean_absolute_difference_as_percent_of_the_mean_size": 14.2, "mean_absolute_difference_in_changes_between_members_as_percent_of_their_mean_size": 5.0}}}, {"quantity": "the level +1/0, in eV over the valence edge of Si₀.₂₅Ge₀.₇₅", "methods_and_checks": ["Plane-wave PAW DFT, with waves that fade out about a cutoff of 510 eV and end at 561, the one k-point (¼, ¼, ¼) and 0.01 eV of Gaussian smearing. The meta-GGA r²SCAN and the screened hybrid HSE06 each relaxed all the atoms, at a fixed lattice. Each cell is a periodic stack of 200 to 350 atoms or so, and a charge's images are corrected for in a model of layered dielectrics. Each charge has the lowest form that a search found near that site with the charge kept at the defect. Where a level lies outside the stack's gap, one of its charges is only metastable, and may lie several eV over a form that gives its carrier to the bands. A layer's band edges are calculated apart, in the same functional on a k-mesh, and lined up by the potential at its inner atoms. They are the bulk material's, and lack a thin layer's confinement, though a monolayer's are those of the lone sheet. A crystal's have r²SCAN's shift from spin–orbit coupling, which nothing else has, and a glass's lie in the tails of its bands. Against 10 measured levels of dangling bonds at Si and SiC under SiO₂, HSE06 was 0.58 eV off on average (28% of the gap). That failed our check, as it did no better between like cases than predicting no change. On Si its +1/0 levels were on average 0.31 eV too low (28%), and its 0/−1 levels 0.13 eV too high (12%). On SiC those of a C adatom over a second-layer C, which may not be the measured centre, were 2.01 eV too high (62%). Against 46 measured levels of main-group defects in bulk crystals, placed in the middle of such stacks' channels, HSE06 gave a value for 43, and was 0.13 eV off on average (7% of the gap). That missed our marks, but beat predicting no change between like cases. Against 24 measured levels of transition metals placed likewise, HSE06 was 0.18 eV off on average (13% of the gap). That passed our check. Against 9 measured levels in insulators, which are less surely assigned, HSE06 gave a value for 7, and was 0.54 eV off on average (8% of the insulator's calculated gap), mostly too low. That missed our marks, but beat predicting no change between like cases. Against 36 measured valence offsets at insulators, HSE06 was 0.73 eV off on average (36% of their size), mostly too low. That missed our marks, but beat predicting no change between like cases. HSE06's isotropic hyperfine couplings were a median of 22% from 9 measured ones. That missed our marks, but beat predicting no change between like cases. On SiO₂ on relaxed Si₀.₂₅Ge₀.₇₅(001): The alloy's order has two planes of pure Ge and two of half Ge in turn, which a trend with depth will follow."], "members": [{"member": "2.9 Å into the amorphous SiO₂ from interface 2, relaxed Si₀.₂₅Ge₀.₇₅(001) under SiO₂ (at O164, which was bonded to two Si)", "note": "In HSE06 these two charges are never the lowest together.", "HSE06": -3.08, "HISS": -3.08, "TASK": -3.3, "r²SCAN": -3.2}, {"member": "1.6 Å into the amorphous SiO₂ from interface 2, relaxed Si₀.₂₅Ge₀.₇₅(001) under SiO₂ (at O172, which was bonded to two Si)", "note": "In HSE06 these two charges are never the lowest together.", "HSE06": -2.45, "HISS": -2.43, "TASK": -2.84, "r²SCAN": -2.61}], "agreement": {"margin": 0.05, "HISS against HSE06": {"on_each_member's_sign": {"agree": 2, "disagree": 0}, "on_each_pair's_order": {"agree": 1, "disagree": 0}, "mean_difference": 0.01, "mean_absolute_difference_as_percent_of_the_mean_size": 0.4, "mean_absolute_difference_in_changes_between_members_as_percent_of_their_mean_size": 3.2}, "TASK against HSE06": {"on_each_member's_sign": {"agree": 2, "disagree": 0}, "on_each_pair's_order": {"agree": 1, "disagree": 0}, "mean_difference": -0.305, "mean_absolute_difference_as_percent_of_the_mean_size": 11.0, "mean_absolute_difference_in_changes_between_members_as_percent_of_their_mean_size": 27.0}, "r²SCAN against HSE06": {"on_each_member's_sign": {"agree": 2, "disagree": 0}, "on_each_pair's_order": {"agree": 1, "disagree": 0}, "mean_difference": -0.14, "mean_absolute_difference_as_percent_of_the_mean_size": 5.1, "mean_absolute_difference_in_changes_between_members_as_percent_of_their_mean_size": 6.3}}}, {"quantity": "the formation energy of charge +2, in eV, with atoms exchanged with their elements and the Fermi level at the valence edge of Si₀.₂₅Ge₀.₇₅", "methods_and_checks": ["Plane-wave PAW DFT, with waves that fade out about a cutoff of 510 eV and end at 561, the one k-point (¼, ¼, ¼) and 0.01 eV of Gaussian smearing. The meta-GGA r²SCAN and the screened hybrid HSE06 each relaxed all the atoms, at a fixed lattice. Each cell is a periodic stack of 200 to 350 atoms or so, and a charge's images are corrected for in a model of layered dielectrics. Each charge has the lowest form that a search found near that site with the charge kept at the defect. Where a level lies outside the stack's gap, one of its charges is only metastable, and may lie several eV over a form that gives its carrier to the bands. A layer's band edges are calculated apart, in the same functional on a k-mesh, and lined up by the potential at its inner atoms. They are the bulk material's, and lack a thin layer's confinement, though a monolayer's are those of the lone sheet. A crystal's have r²SCAN's shift from spin–orbit coupling, which nothing else has, and a glass's lie in the tails of its bands. Against 10 measured levels of dangling bonds at Si and SiC under SiO₂, HSE06 was 0.58 eV off on average (28% of the gap). That failed our check, as it did no better between like cases than predicting no change. On Si its +1/0 levels were on average 0.31 eV too low (28%), and its 0/−1 levels 0.13 eV too high (12%). On SiC those of a C adatom over a second-layer C, which may not be the measured centre, were 2.01 eV too high (62%). Against 46 measured levels of main-group defects in bulk crystals, placed in the middle of such stacks' channels, HSE06 gave a value for 43, and was 0.13 eV off on average (7% of the gap). That missed our marks, but beat predicting no change between like cases. Against 24 measured levels of transition metals placed likewise, HSE06 was 0.18 eV off on average (13% of the gap). That passed our check. Against 9 measured levels in insulators, which are less surely assigned, HSE06 gave a value for 7, and was 0.54 eV off on average (8% of the insulator's calculated gap), mostly too low. That missed our marks, but beat predicting no change between like cases. Against 36 measured valence offsets at insulators, HSE06 was 0.73 eV off on average (36% of their size), mostly too low. That missed our marks, but beat predicting no change between like cases. HSE06's isotropic hyperfine couplings were a median of 22% from 9 measured ones. That missed our marks, but beat predicting no change between like cases. On SiO₂ on relaxed Si₀.₂₅Ge₀.₇₅(001): The alloy's order has two planes of pure Ge and two of half Ge in turn, which a trend with depth will follow."], "members": [{"member": "2.9 Å into the amorphous SiO₂ from interface 2, relaxed Si₀.₂₅Ge₀.₇₅(001) under SiO₂ (at O164, which was bonded to two Si)", "HSE06": 8.34, "HISS": 8.71, "r²SCAN": 8.96}, {"member": "1.6 Å into the amorphous SiO₂ from interface 2, relaxed Si₀.₂₅Ge₀.₇₅(001) under SiO₂ (at O172, which was bonded to two Si)", "HSE06": 7.73, "HISS": 8.03, "r²SCAN": 8.31}], "agreement": {"margin": 0.05, "all methods": {"on_each_member's_sign": {"agree": 2, "disagree": 0}, "on_each_pair's_order": {"agree": 1, "disagree": 0}}, "HISS against HSE06": {"on_each_member's_sign": {"agree": 2, "disagree": 0}, "on_each_pair's_order": {"agree": 1, "disagree": 0}, "mean_difference": 0.335, "mean_absolute_difference_as_percent_of_the_mean_size": 4.2, "mean_absolute_difference_in_changes_between_members_as_percent_of_their_mean_size": 11.5}, "r²SCAN against HSE06": {"on_each_member's_sign": {"agree": 2, "disagree": 0}, "on_each_pair's_order": {"agree": 1, "disagree": 0}, "mean_difference": 0.6, "mean_absolute_difference_as_percent_of_the_mean_size": 7.5, "mean_absolute_difference_in_changes_between_members_as_percent_of_their_mean_size": 6.6}}}, {"quantity": "the formation energy of charge +1, in eV, with atoms exchanged with their elements and the Fermi level at the valence edge of Si₀.₂₅Ge₀.₇₅", "methods_and_checks": ["Plane-wave PAW DFT, with waves that fade out about a cutoff of 510 eV and end at 561, the one k-point (¼, ¼, ¼) and 0.01 eV of Gaussian smearing. The meta-GGA r²SCAN and the screened hybrid HSE06 each relaxed all the atoms, at a fixed lattice. Each cell is a periodic stack of 200 to 350 atoms or so, and a charge's images are corrected for in a model of layered dielectrics. Each charge has the lowest form that a search found near that site with the charge kept at the defect. Where a level lies outside the stack's gap, one of its charges is only metastable, and may lie several eV over a form that gives its carrier to the bands. A layer's band edges are calculated apart, in the same functional on a k-mesh, and lined up by the potential at its inner atoms. They are the bulk material's, and lack a thin layer's confinement, though a monolayer's are those of the lone sheet. A crystal's have r²SCAN's shift from spin–orbit coupling, which nothing else has, and a glass's lie in the tails of its bands. Against 10 measured levels of dangling bonds at Si and SiC under SiO₂, HSE06 was 0.58 eV off on average (28% of the gap). That failed our check, as it did no better between like cases than predicting no change. On Si its +1/0 levels were on average 0.31 eV too low (28%), and its 0/−1 levels 0.13 eV too high (12%). On SiC those of a C adatom over a second-layer C, which may not be the measured centre, were 2.01 eV too high (62%). Against 46 measured levels of main-group defects in bulk crystals, placed in the middle of such stacks' channels, HSE06 gave a value for 43, and was 0.13 eV off on average (7% of the gap). That missed our marks, but beat predicting no change between like cases. Against 24 measured levels of transition metals placed likewise, HSE06 was 0.18 eV off on average (13% of the gap). That passed our check. Against 9 measured levels in insulators, which are less surely assigned, HSE06 gave a value for 7, and was 0.54 eV off on average (8% of the insulator's calculated gap), mostly too low. That missed our marks, but beat predicting no change between like cases. Against 36 measured valence offsets at insulators, HSE06 was 0.73 eV off on average (36% of their size), mostly too low. That missed our marks, but beat predicting no change between like cases. HSE06's isotropic hyperfine couplings were a median of 22% from 9 measured ones. That missed our marks, but beat predicting no change between like cases. On SiO₂ on relaxed Si₀.₂₅Ge₀.₇₅(001): The alloy's order has two planes of pure Ge and two of half Ge in turn, which a trend with depth will follow."], "members": [{"member": "2.9 Å into the amorphous SiO₂ from interface 2, relaxed Si₀.₂₅Ge₀.₇₅(001) under SiO₂ (at O164, which was bonded to two Si)", "HSE06": 8.07, "HISS": 8.5, "r²SCAN": 8.37}, {"member": "1.6 Å into the amorphous SiO₂ from interface 2, relaxed Si₀.₂₅Ge₀.₇₅(001) under SiO₂ (at O172, which was bonded to two Si)", "HSE06": 7.61, "HISS": 8.0, "r²SCAN": 7.95}], "agreement": {"margin": 0.05, "all methods": {"on_each_member's_sign": {"agree": 2, "disagree": 0}, "on_each_pair's_order": {"agree": 1, "disagree": 0}}, "HISS against HSE06": {"on_each_member's_sign": {"agree": 2, "disagree": 0}, "on_each_pair's_order": {"agree": 1, "disagree": 0}, "mean_difference": 0.41, "mean_absolute_difference_as_percent_of_the_mean_size": 5.2, "mean_absolute_difference_in_changes_between_members_as_percent_of_their_mean_size": 8.7}, "r²SCAN against HSE06": {"on_each_member's_sign": {"agree": 2, "disagree": 0}, "on_each_pair's_order": {"agree": 1, "disagree": 0}, "mean_difference": 0.32, "mean_absolute_difference_as_percent_of_the_mean_size": 4.1, "mean_absolute_difference_in_changes_between_members_as_percent_of_their_mean_size": 8.7}}}]}